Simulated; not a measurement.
{"formula": "GdFe5", "space_group": "P6/mmm", "property": "magnetic moments under pressure", "method": {"name": "r²SCAN, from cells of slightly less and more volume with the shape and atoms relaxed, at 0 K", "program": "dft", "known_error": "In our tests of r²SCAN on three strongly magnetic metals, the net moment's fall with pressure was within 12% of the measured one in two of them, but three times too small in YFe₂, and in 29 crystals whose d ln m/d ln V was 1 or more, another meta-GGA found no magnetic order in half, and typically differed by a factor of two in the rest."}, "notes": ["The remaining notes are on the crystal's structure and ground state.", "r²SCAN puts the magnetic metals Cr, Fe and Co too low in energy beside many of their compounds, so one that has been made can seem unstable, most of all where that element is among its competing phases.", "r²SCAN can give a metal moments that are too large, or that the real one lacks, and can choose the wrong order."], "structure": {"cell": {"a": 5.166, "c": 3.928}, "sites": [["Gd", "1a", 0, 0, 0], ["Fe", "2c", "1/3", "2/3", 0], ["Fe", "3g", 0.5, 0, 0.5]], "relaxed_in": "r²SCAN", "starting_structure": "a calculated one from the Materials Project"}, "values": {"log_moment_slope_with_log_volume": 0.46, "hydrostatic_bulk_modulus_GPa": 112}, "ground_state": {"method": "r²SCAN", "program": "dft", "energy_above_hull_meV_per_atom": 4, "magnetic_order": "ferrimagnetic"}, "notes_on_the_results": {"notes": ["With 2% less and more volume (steps of 0.02 in ln V), and the shape and atoms relaxed, in the same magnetic order, the pressure changes by +2.32 and −2.17 GPa, which is a bulk modulus of 112 GPa. Each 1% of volume changes a by 0.40% and c by 0.19%.", "The integral of the spin density's size, which is 3.80 μB per atom, changes by −0.94% when squeezed and by +0.90% when stretched, so d ln m/d ln V is 0.46. The net moment changes by −0.149 and +0.137 μB per formula unit."]}, "run_times": {"this_property": ["r²SCAN relaxation in a fixed cell, 7 runs (6 atoms, 1,300 k-points, spin-polarised, 1 step): 10 to 16 s each on 16 vCPUs (AMD EPYC), summing to 88 s."]}}